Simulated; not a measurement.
{"material": "amorphous Sc₀.₇Al₀.₃O₁.₅ on InSb", "family": "amorphous insulators on silicon, germanium and other cubic channels", "design": {"channel": "InSb", "host": "Sc", "guest": "Al", "share": 0.3, "nitrogen": 0}, "what": "one periodic stack of amorphous Sc₀.₇Al₀.₃O₁.₅ and InSb(001), with two interfaces", "formula": "Al24In48Sc56O132Sb40", "method": "A stack is periodic, with two abrupt interfaces on InSb(001), and has no native oxide, interlayer, hydrogen or fixed charge. Both of the channel's faces end in In. The insulator has just enough extra anions to take the electrons of the faces' cut bonds. The insulator was melted and quenched between the faces by the learned potential PET-MAD, with every mass set to 25 u, under restraints that keep the channel whole, its back bonds free of anions, the anions apart and the film unpolarised. Then r²SCAN relaxed it for up to about eight steps at one k-point, with the channel's inner planes held, and lined up the two sides by the potentials at their atoms. The insulator's edges are medians over 6 cells of the glass alone, which PET-MAD quenched and r²SCAN relaxed. They are from PBE0 with 1/ε∞ of exact exchange, in one snapshot of PET-MAD's zero-point and 300 K vibrations. The channel's edges are HSE06's at r²SCAN's lattice, with the valence edge raised as spin–orbit coupling raises r²SCAN's. The code is our DFT code, but for the channel's lattice and spin–orbit shift and the glass's ε∞, which are VASP's.", "check_against_measurements": {"summary": "This method failed its check, against internal photoemission from one group on 12 channels and photoemission from seven groups on silicon. Between channels, a change in the insulator's conduction edge over the channel's valence edge was 0.68 eV off (root mean square), where 0.5 was allowed and predicting no change gives 0.70. A change of insulator was 0.69 eV off for electrons, against 0.64, and 0.87 for holes, against 0.92. Without silica, both were about twice as far off as predicting no change. Against internal photoemission, the conduction edges of insulators other than silica lay 0.5 eV too low on silicon, on average, and 0.5 eV too high on germanium. Barriers for holes were 0.7 eV too high on average, and Al₂O₃'s and HfO₂'s on silicon 0.9 to 2.3 eV too high. Nine of the alloy channels weren't compared, SiGe among them. The channel's gap, which the barrier for electrons subtracts, is unchecked, as are the density, the permittivity and the bonds.", "properties": {}}, "caveats": ["The potential feels no long-range field, and it sets where the ions near the interface end up, and so the interface's dipole. Melting eight pairs again in r²SCAN moved their mean barriers by up to 0.7 eV, and the standard errors leave that out.", "A stack has a gap if r²SCAN gives it over 0.3 eV at its one k-point. The others are averaged in, and the mean is unsound if they are the majority.", "By our own rule, a cell is partly crystallised if its cations' strongest Bragg peak is over half a perfect crystal's. Glassy ones have 0.15 to 0.4 of it, and some lie between.", "The hybrid's gaps of these glasses can miss those of real films by about 2 eV either way. Silica's is 9.9 eV against a measured 8.9 (Afanas'ev and Stesmans, 2000)."], "caution": "Some of these results are doubtful; see the notes after them.", "this_stack": {"electron_barrier_ev": 3.468, "hole_barrier_ev": 2.814, "r2scan_gap_at_one_k_point_ev": 0.936}, "mean_of_all_stacks": {"electron_barrier_ev": 3.36, "hole_barrier_ev": 2.921, "percent_with_a_gap": 100.0}, "partly_crystallised": false, "strongest_bragg_peak_of_the_cations": 0.137, "mean_atom_of_the_channel_faces": {"bonds_to_insulator_anions": 2.312, "bonds_to_insulator_cations": 0.625, "bonds_along_the_face": 0.0, "share_with_under_four_bonds": 0.0}, "largest_force_left_ev_angstrom": 0.049, "quench_ps": 13.8, "structure_from_learned_potential": {"lattice_angstrom": [[13.113, 0.0, 0.0], [0.0, 13.113, 0.0], [0.0, 0.0, 34.443]], "sites_fractional": [["In", 0.0195, 0.9643, 0.4832], ["In", 0.2561, 0.2633, 0.4699], ["In", 0.9869, 0.495, 0.4843], ["In", 0.2042, 0.6972, 0.4725], ["In", 0.5062, 0.0333, 0.4796], ["In", 0.7924, 0.2967, 0.4705], ["In", 0.4479, 0.4515, 0.4777], ["In", 0.7999, 0.7782, 0.473], ["Sb", 0.1115, 0.3782, 0.4296], ["Sb", 0.3759, 0.1291, 0.4257], ["Sb", 0.1311, 0.8615, 0.4262], ["Sb", 0.3693, 0.6093, 0.4251], ["Sb", 0.6201, 0.3784, 0.4321], ["Sb", 0.8921, 0.1196, 0.4344], ["Sb", 0.6354, 0.8866, 0.4354], ["Sb", 0.8816, 0.6193, 0.4276], ["In", 0.9994, 0.2446, 0.3811], ["In", 0.2516, 0.9989, 0.3803], ["In", 0.997, 0.7464, 0.3793], ["In", 0.239, 0.4918, 0.3788], ["In", 0.5044, 0.2535, 0.3803], ["In", 0.7561, 0.0051, 0.3834], ["In", 0.5078, 0.7558, 0.3835], ["In", 0.7472, 0.5017, 0.3816], ["Sb", 0.125, 0.125, 0.3331], ["Sb", 0.375, 0.375, 0.3331], ["Sb", 0.125, 0.625, 0.3331], ["Sb", 0.375, 0.875, 0.3331], ["Sb", 0.625, 0.125, 0.3331], ["Sb", 0.875, 0.375, 0.3331], ["Sb", 0.625, 0.625, 0.3331], ["Sb", 0.875, 0.875, 0.3331], ["In", 0.0, 0.0, 0.2855], ["In", 0.25, 0.25, 0.2855], ["In", 0.0, 0.5, 0.2855], ["In", 0.25, 0.75, 0.2855], ["In", 0.5, 0.0, 0.2855], ["In", 0.75, 0.25, 0.2855], ["In", 0.5, 0.5, 0.2855], ["In", 0.75, 0.75, 0.2855], ["Sb", 0.125, 0.375, 0.2379], ["Sb", 0.375, 0.125, 0.2379], ["Sb", 0.125, 0.875, 0.2379], ["Sb", 0.375, 0.625, 0.2379], ["Sb", 0.625, 0.375, 0.2379], ["Sb", 0.875, 0.125, 0.2379], ["Sb", 0.625, 0.875, 0.2379], ["Sb", 0.875, 0.625, 0.2379], ["In", 0.0, 0.25, 0.1904], ["In", 0.25, 0.0, 0.1904], ["In", 0.0, 0.75, 0.1904], ["In", 0.25, 0.5, 0.1904], ["In", 0.5, 0.25, 0.1904], ["In", 0.75, 0.0, 0.1904], ["In", 0.5, 0.75, 0.1904], ["In", 0.75, 0.5, 0.1904], ["Sb", 0.125, 0.125, 0.1428], ["Sb", 0.375, 0.375, 0.1428], ["Sb", 0.125, 0.625, 0.1428], ["Sb", 0.375, 0.875, 0.1428], ["Sb", 0.625, 0.125, 0.1428], ["Sb", 0.875, 0.375, 0.1428], ["Sb", 0.625, 0.625, 0.1428], ["Sb", 0.875, 0.875, 0.1428], ["In", 0.0009, 0.0035, 0.0925], ["In", 0.2503, 0.2507, 0.0903], ["In", 0.0047, 0.4971, 0.093], ["In", 0.2426, 0.7561, 0.097], ["In", 0.4925, 0.0071, 0.093], ["In", 0.7574, 0.2422, 0.0969], ["In", 0.5078, 0.491, 0.0939], ["In", 0.7429, 0.7542, 0.0939], ["Sb", 0.1302, 0.3861, 0.0387], ["Sb", 0.3752, 0.1259, 0.0392], ["Sb", 0.1224, 0.8702, 0.0447], ["Sb", 0.3788, 0.6365, 0.0546], ["Sb", 0.6286, 0.348, 0.046], ["Sb", 0.895, 0.1489, 0.0458], ["Sb", 0.6182, 0.8814, 0.0456], ["Sb", 0.866, 0.6162, 0.0471], ["In", 0.024, 0.2555, 0.9829], ["In", 0.2733, 0.9652, 0.9959], ["In", 0.9602, 0.7687, 0.003], ["In", 0.2403, 0.5538, 0.0017], ["In", 0.5329, 0.2153, 0.9851], ["In", 0.7676, 0.0071, 0.0106], ["In", 0.4765, 0.7647, 0.0009], ["In", 0.7965, 0.4393, 0.0068], ["O", 0.057, 0.4831, 0.8313], ["O", 0.5337, 0.7514, 0.5328], ["Al", 0.2823, 0.6122, 0.9225], ["O", 0.7006, 0.8944, 0.6372], ["O", 0.4084, 0.8188, 0.6364], ["Sc", 0.7512, 0.3503, 0.8403], ["O", 0.5787, 0.7606, 0.6784], ["Sc", 0.2644, 0.5425, 0.696], ["O", 0.3707, 0.668, 0.6932], ["O", 0.467, 0.1929, 0.8806], ["O", 0.3083, 0.7115, 0.7842], ["Sc", 0.656, 0.7968, 0.5617], ["Sc", 0.751, 0.9918, 0.5957], ["O", 0.5084, 0.6521, 0.9613], ["O", 0.8064, 0.8837, 0.8973], ["O", 0.929, 0.8434, 0.5033], ["Al", 0.0508, 0.4521, 0.64], ["Sc", 0.8456, 0.683, 0.7227], ["O", 0.7385, 0.4442, 0.9485], ["O", 0.0238, 0.2406, 0.9191], ["O", 0.5609, 0.3954, 0.8054], ["Sc", 0.8708, 0.5683, 0.6328], ["O", 0.4046, 0.9685, 0.7713], ["Sc", 0.8957, 0.7115, 0.8878], ["O", 0.6839, 0.1237, 0.5843], ["Al", 0.8293, 0.9281, 0.7724], ["O", 0.0925, 0.8101, 0.7678], ["O", 0.5527, 0.9794, 0.6907], ["O", 0.1428, 0.6596, 0.8194], ["O", 0.334, 0.5188, 0.9535], ["O", 0.3074, 0.4551, 0.6472], ["O", 0.5506, 0.9725, 0.83], ["Al", 0.8349, 0.3301, 0.6466], ["Sc", 0.9954, 0.739, 0.8043], ["O", 0.2928, 0.4443, 0.7397], ["O", 0.5671, 0.5826, 0.8966], ["O", 0.6411, 0.0546, 0.8871], ["Sc", 0.4949, 0.0938, 0.7234], ["O", 0.9652, 0.2273, 0.7494], ["O", 0.4463, 0.0301, 0.617], ["Sc", 0.296, 0.827, 0.6758], ["O", 0.1304, 0.715, 0.5771], ["Sc", 0.871, 0.3411, 0.5564], ["O", 0.8618, 0.7951, 0.7749], ["O", 0.6876, 0.3233, 0.5536], ["O", 0.8733, 0.346, 0.8045], ["Sc", 0.7623, 0.7026, 0.8091], ["O", 0.9271, 0.9841, 0.7415], ["O", 0.1677, 0.6159, 0.7358], ["Sc", 0.8984, 0.9663, 0.8632], ["O", 0.9587, 0.8022, 0.6103], ["Sc", 0.7049, 0.7292, 0.648], ["O", 0.3845, 0.6327, 0.5938], ["O", 0.5085, 0.0899, 0.9536], ["Sc", 0.1484, 0.3506, 0.5607], ["O", 0.3796, 0.8598, 0.9692], ["Sc", 0.6604, 0.4761, 0.6842], ["Sc", 0.0051, 0.5139, 0.7184], ["Sc", 0.5946, 0.272, 0.765], ["O", 0.5001, 0.5578, 0.7651], ["O", 0.4111, 0.9917, 0.8866], ["O", 0.5453, 0.8177, 0.9019], ["Al", 0.1054, 0.5808, 0.8603], ["Sc", 0.2892, 0.713, 0.8423], ["Al", 0.6595, 0.3453, 0.9318], ["Sc", 0.5936, 0.3415, 0.5957], ["O", 0.8332, 0.2527, 0.6885], ["Sc", 0.0875, 0.584, 0.5562], ["O", 0.5914, 0.2022, 0.7043], ["Sc", 0.8947, 0.774, 0.5579], ["O", 0.4102, 0.8971, 0.4847], ["O", 0.205, 0.9307, 0.9403], ["O", 0.2197, 0.3313, 0.8734], ["Sc", 0.6409, 0.5095, 0.7775], ["O", 0.448, 0.5802, 0.5117], ["O", 0.9398, 0.6248, 0.5371], ["Al", 0.7397, 0.1125, 0.9163], ["O", 0.6928, 0.2207, 0.9403], ["O", 0.9803, 0.9867, 0.9146], ["O", 0.8328, 0.4662, 0.587], ["Sc", 0.5125, 0.6114, 0.5617], ["Sc", 0.2733, 0.7509, 0.5866], ["O", 0.1523, 0.0088, 0.5182], ["O", 0.2569, 0.9816, 0.6559], ["O", 0.291, 0.7647, 0.5208], ["Al", 0.7223, 0.1868, 0.7063], ["Al", 0.316, 0.0051, 0.6104], ["O", 0.9008, 0.6406, 0.8318], ["Al", 0.1224, 0.248, 0.8833], ["O", 0.4949, 0.2292, 0.5795], ["Al", 0.5095, 0.078, 0.9037], ["Sc", 0.4724, 0.6745, 0.645], ["O", 0.4413, 0.299, 0.7508], ["O", 0.2667, 0.8385, 0.7331], ["O", 0.3636, 0.8503, 0.828], ["O", 0.7493, 0.231, 0.7543], ["O", 0.1951, 0.1375, 0.8901], ["O", 0.1241, 0.4832, 0.68], ["O", 0.9613, 0.8354, 0.8479], ["Sc", 0.0645, 0.7144, 0.6377], ["O", 0.2968, 0.3201, 0.5919], ["O", 0.2591, 0.1067, 0.5843], ["Sc", 0.8068, 0.5667, 0.5445], ["Sc", 0.1132, 0.7741, 0.9234], ["O", 0.7998, 0.6739, 0.5975], ["Sc", 0.415, 0.4322, 0.7823], ["O", 0.4884, 0.791, 0.7563], ["Al", 0.3679, 0.8337, 0.7731], ["Sc", 0.5049, 0.6651, 0.7251], ["O", 0.5944, 0.6983, 0.6037], ["Al", 0.4119, 0.9777, 0.8325], ["O", 0.1149, 0.5896, 0.497], ["O", 0.958, 0.6378, 0.6794], ["Sc", 0.3008, 0.941, 0.5229], ["Sc", 0.516, 0.3286, 0.8572], ["O", 0.6482, 0.3902, 0.8838], ["O", 0.2276, 0.5509, 0.8817], ["O", 0.5066, 0.4641, 0.5833], ["Sc", 0.1911, 0.1027, 0.6816], ["O", 0.4043, 0.0682, 0.5305], ["Sc", 0.9159, 0.8913, 0.652], ["O", 0.8013, 0.9963, 0.8163], ["O", 0.8649, 0.89, 0.9924], ["O", 0.0278, 0.5647, 0.6129], ["O", 0.2932, 0.902, 0.5781], ["O", 0.7897, 0.0286, 0.9508], ["O", 0.7585, 0.5976, 0.6744], ["O", 0.652, 0.2368, 0.8287], ["O", 0.2188, 0.7975, 0.8832], ["Al", 0.5102, 0.6951, 0.9129], ["O", 0.823, 0.2141, 0.5219], ["Sc", 0.3596, 0.2199, 0.5539], ["O", 0.9227, 0.3905, 0.9699], ["O", 0.0305, 0.1242, 0.6646], ["Sc", 0.661, 0.0871, 0.8232], ["O", 0.0289, 0.2364, 0.8455], ["Al", 0.3051, 0.4299, 0.8603], ["O", 0.3386, 0.1269, 0.7207], ["Sc", 0.2997, 0.2845, 0.7313], ["O", 0.1489, 0.0398, 0.7318], ["O", 0.6558, 0.8087, 0.8153], ["O", 0.8778, 0.4432, 0.7398], ["Sc", 0.1766, 0.5185, 0.7838], ["O", 0.075, 0.4194, 0.7617], ["O", 0.0188, 0.4061, 0.5393], ["Sc", 0.4281, 0.7478, 0.4952], ["O", 0.9602, 0.7917, 0.9404], ["Sc", 0.4781, 0.4921, 0.9356], ["O", 0.214, 0.7348, 0.6445], ["O", 0.326, 0.0824, 0.8229], ["Sc", 0.5759, 0.8986, 0.779], ["Sc", 0.5334, 0.076, 0.57], ["Sc", 0.3469, 0.4747, 0.5917], ["Sc", 0.3424, 0.8694, 0.9118], ["Sc", 0.065, 0.2826, 0.7879], ["O", 0.6531, 0.4097, 0.7355], ["O", 0.1955, 0.6696, 0.9556], ["Sc", 0.1142, 0.0544, 0.9296], ["O", 0.5912, 0.933, 0.5787], ["O", 0.1139, 0.3508, 0.6182], ["O", 0.9582, 0.6167, 0.7602], ["O", 0.7195, 0.6376, 0.7577], ["Al", 0.8653, 0.4388, 0.9268], ["O", 0.0454, 0.1462, 0.5766], ["O", 0.0456, 0.6619, 0.8926], ["O", 0.2124, 0.4895, 0.5635], ["Sc", 0.7107, 0.5575, 0.8835], ["O", 0.2384, 0.2527, 0.6764], ["O", 0.7433, 0.5082, 0.8258], ["O", 0.2039, 0.2239, 0.7723], ["O", 0.3765, 0.6927, 0.8991], ["O", 0.8581, 0.3512, 0.8871], ["O", 0.5402, 0.5595, 0.6768], ["Sc", 0.3231, 0.1969, 0.8598], ["O", 0.7375, 0.7046, 0.8706], ["Al", 0.9276, 0.2366, 0.8816], ["O", 0.787, 0.882, 0.5601], ["Al", 0.8792, 0.9196, 0.9414], ["O", 0.8907, 0.0239, 0.62], ["Al", 0.8566, 0.3145, 0.7532], ["O", 0.5384, 0.3594, 0.954], ["O", 0.702, 0.3713, 0.6426], ["O", 0.0441, 0.8552, 0.6781], ["O", 0.7066, 0.9241, 0.7517], ["O", 0.8124, 0.8085, 0.6874], ["Al", 0.1984, 0.7336, 0.7567], ["O", 0.3021, 0.5011, 0.816], ["O", 0.7455, 0.7027, 0.5237], ["O", 0.8394, 0.1361, 0.8811], ["O", 0.9261, 0.4283, 0.6577], ["O", 0.778, 0.067, 0.6947], ["O", 0.1988, 0.2251, 0.5267], ["Sc", 0.5304, 0.9113, 0.6367], ["Sc", 0.7001, 0.9359, 0.6954], ["O", 0.372, 0.3299, 0.5055], ["Al", 0.2389, 0.3389, 0.6388], ["O", 0.8382, 0.4352, 0.504], ["Sc", 0.6584, 0.8607, 0.8705], ["Sc", 0.2729, 0.0734, 0.7678], ["Al", 0.9661, 0.1391, 0.6168], ["O", 0.4206, 0.4347, 0.8874], ["O", 0.8562, 0.5631, 0.9081], ["O", 0.3771, 0.3233, 0.8297], ["O", 0.8888, 0.2541, 0.6091], ["O", 0.6081, 0.119, 0.5141], ["Sc", 0.9281, 0.1244, 0.7093], ["O", 0.5768, 0.1071, 0.7727], ["Sc", 0.0629, 0.9159, 0.73], ["Al", 0.153, 0.112, 0.5522], ["O", 0.111, 0.1228, 0.9788], ["Sc", 0.9206, 0.5008, 0.8009], ["Al", 0.6989, 0.1919, 0.5405]]}, "structure_after_r2scan": {"lattice_angstrom": [[13.113, 0.0, 0.0], [0.0, 13.113, 0.0], [0.0, 0.0, 34.443]], "sites_fractional": [["In", 0.0162, 0.9657, 0.4839], ["In", 0.2536, 0.2623, 0.4716], ["In", 0.9847, 0.4948, 0.4861], ["In", 0.2033, 0.6969, 0.4749], ["In", 0.5022, 0.0308, 0.4814], ["In", 0.7899, 0.2962, 0.472], ["In", 0.4422, 0.4524, 0.4795], ["In", 0.7969, 0.7803, 0.4736], ["Sb", 0.1102, 0.3782, 0.4309], ["Sb", 0.374, 0.1282, 0.4268], ["Sb", 0.129, 0.8603, 0.4274], ["Sb", 0.3666, 0.6098, 0.4262], ["Sb", 0.6175, 0.379, 0.4338], ["Sb", 0.8917, 0.1218, 0.4354], ["Sb", 0.6347, 0.8895, 0.4356], ["Sb", 0.8797, 0.6202, 0.4287], ["In", 0.9998, 0.2444, 0.3813], ["In", 0.25, 0.9973, 0.3811], ["In", 0.996, 0.7453, 0.3797], ["In", 0.238, 0.4909, 0.3792], ["In", 0.5037, 0.2529, 0.3811], ["In", 0.7569, 0.0061, 0.3835], ["In", 0.5077, 0.7555, 0.3845], ["In", 0.7455, 0.5014, 0.3824], ["Sb", 0.125, 0.125, 0.3331], ["Sb", 0.375, 0.375, 0.3331], ["Sb", 0.125, 0.625, 0.3331], ["Sb", 0.375, 0.875, 0.3331], ["Sb", 0.625, 0.125, 0.3331], ["Sb", 0.875, 0.375, 0.3331], ["Sb", 0.625, 0.625, 0.3331], ["Sb", 0.875, 0.875, 0.3331], ["In", 0.0, 0.0, 0.2855], ["In", 0.25, 0.25, 0.2855], ["In", 0.0, 0.5, 0.2855], ["In", 0.25, 0.75, 0.2855], ["In", 0.5, 0.0, 0.2855], ["In", 0.75, 0.25, 0.2855], ["In", 0.5, 0.5, 0.2855], ["In", 0.75, 0.75, 0.2855], ["Sb", 0.125, 0.375, 0.2379], ["Sb", 0.375, 0.125, 0.2379], ["Sb", 0.125, 0.875, 0.2379], ["Sb", 0.375, 0.625, 0.2379], ["Sb", 0.625, 0.375, 0.2379], ["Sb", 0.875, 0.125, 0.2379], ["Sb", 0.625, 0.875, 0.2379], ["Sb", 0.875, 0.625, 0.2379], ["In", 0.0, 0.25, 0.1904], ["In", 0.25, 0.0, 0.1904], ["In", 0.0, 0.75, 0.1904], ["In", 0.25, 0.5, 0.1904], ["In", 0.5, 0.25, 0.1904], ["In", 0.75, 0.0, 0.1904], ["In", 0.5, 0.75, 0.1904], ["In", 0.75, 0.5, 0.1904], ["Sb", 0.125, 0.125, 0.1428], ["Sb", 0.375, 0.375, 0.1428], ["Sb", 0.125, 0.625, 0.1428], ["Sb", 0.375, 0.875, 0.1428], ["Sb", 0.625, 0.125, 0.1428], ["Sb", 0.875, 0.375, 0.1428], ["Sb", 0.625, 0.625, 0.1428], ["Sb", 0.875, 0.875, 0.1428], ["In", 0.0002, 0.0048, 0.0927], ["In", 0.2492, 0.2521, 0.09], ["In", 0.0037, 0.4982, 0.0932], ["In", 0.2421, 0.7565, 0.0976], ["In", 0.4911, 0.0085, 0.0932], ["In", 0.7545, 0.2454, 0.0969], ["In", 0.506, 0.4929, 0.0942], ["In", 0.7421, 0.7549, 0.0941], ["Sb", 0.1289, 0.3881, 0.0388], ["Sb", 0.3725, 0.1254, 0.0391], ["Sb", 0.1211, 0.8704, 0.0453], ["Sb", 0.379, 0.6384, 0.055], ["Sb", 0.6232, 0.3498, 0.0464], ["Sb", 0.8947, 0.1525, 0.0465], ["Sb", 0.6185, 0.884, 0.0458], ["Sb", 0.8651, 0.6183, 0.0473], ["In", 0.018, 0.2592, 0.9837], ["In", 0.2717, 0.9628, 0.9965], ["In", 0.9578, 0.7722, 0.0039], ["In", 0.2385, 0.5563, 0.0029], ["In", 0.5289, 0.2167, 0.9857], ["In", 0.7663, 0.0116, 0.0114], ["In", 0.4764, 0.7681, 0.0016], ["In", 0.7889, 0.4441, 0.008], ["O", 0.0545, 0.4825, 0.8343], ["O", 0.5362, 0.7439, 0.5331], ["Al", 0.2795, 0.6157, 0.9241], ["O", 0.6972, 0.8921, 0.6387], ["O", 0.4021, 0.8156, 0.6373], ["Sc", 0.7416, 0.3545, 0.8414], ["O", 0.5715, 0.7599, 0.6796], ["Sc", 0.258, 0.5411, 0.6975], ["O", 0.3653, 0.6671, 0.6948], ["O", 0.4598, 0.1938, 0.8822], ["O", 0.3016, 0.7122, 0.7856], ["Sc", 0.6547, 0.7928, 0.5637], ["Sc", 0.7453, 0.9906, 0.5968], ["O", 0.5072, 0.6536, 0.9632], ["O", 0.8037, 0.8868, 0.8994], ["O", 0.9258, 0.8448, 0.5039], ["Al", 0.0448, 0.4505, 0.6414], ["Sc", 0.8399, 0.6821, 0.7238], ["O", 0.7326, 0.4471, 0.9497], ["O", 0.0176, 0.2498, 0.92], ["O", 0.5579, 0.3955, 0.8069], ["Sc", 0.8652, 0.5681, 0.6331], ["O", 0.4016, 0.968, 0.7738], ["Sc", 0.8937, 0.7116, 0.8897], ["O", 0.6789, 0.1235, 0.5857], ["Al", 0.8231, 0.9259, 0.7745], ["O", 0.0874, 0.8095, 0.7685], ["O", 0.5481, 0.9769, 0.6922], ["O", 0.1371, 0.6598, 0.8216], ["O", 0.3311, 0.5217, 0.955], ["O", 0.3014, 0.4536, 0.6489], ["O", 0.5478, 0.9718, 0.8316], ["Al", 0.8296, 0.3281, 0.6483], ["Sc", 0.9911, 0.7388, 0.8056], ["O", 0.2846, 0.4438, 0.7421], ["O", 0.563, 0.5854, 0.8982], ["O", 0.6364, 0.0592, 0.8886], ["Sc", 0.4904, 0.0907, 0.7253], ["O", 0.9594, 0.2282, 0.7515], ["O", 0.4417, 0.0268, 0.6184], ["Sc", 0.2923, 0.8266, 0.6775], ["O", 0.1284, 0.712, 0.5797], ["Sc", 0.8668, 0.3398, 0.5579], ["O", 0.8561, 0.7932, 0.7772], ["O", 0.6833, 0.3221, 0.5549], ["O", 0.8647, 0.3491, 0.8062], ["Sc", 0.7583, 0.6966, 0.811], ["O", 0.9212, 0.9841, 0.7445], ["O", 0.1635, 0.6169, 0.7371], ["Sc", 0.8953, 0.9666, 0.8644], ["O", 0.9529, 0.7973, 0.6114], ["Sc", 0.6988, 0.7273, 0.6496], ["O", 0.3793, 0.6297, 0.5961], ["O", 0.5028, 0.0904, 0.9548], ["Sc", 0.1436, 0.3475, 0.5623], ["O", 0.3767, 0.8597, 0.9699], ["Sc", 0.6577, 0.4752, 0.6855], ["Sc", 0.9976, 0.5126, 0.7194], ["Sc", 0.5882, 0.2724, 0.7658], ["O", 0.4948, 0.557, 0.7662], ["O", 0.4076, 0.992, 0.8874], ["O", 0.545, 0.8195, 0.9046], ["Al", 0.1016, 0.5814, 0.8626], ["Sc", 0.2844, 0.71, 0.8435], ["Al", 0.6543, 0.3473, 0.9332], ["Sc", 0.5893, 0.3387, 0.5971], ["O", 0.8279, 0.251, 0.6901], ["Sc", 0.0849, 0.5823, 0.5581], ["O", 0.5865, 0.1999, 0.706], ["Sc", 0.8911, 0.7728, 0.5582], ["O", 0.4089, 0.8949, 0.4875], ["O", 0.2019, 0.9326, 0.9414], ["O", 0.215, 0.3348, 0.875], ["Sc", 0.6356, 0.5097, 0.7785], ["O", 0.4369, 0.5789, 0.5147], ["O", 0.9378, 0.6233, 0.5387], ["Al", 0.7355, 0.1158, 0.9174], ["O", 0.6878, 0.2229, 0.9425], ["O", 0.9779, 0.9893, 0.9157], ["O", 0.828, 0.4668, 0.5874], ["Sc", 0.5076, 0.6086, 0.5639], ["Sc", 0.2706, 0.7505, 0.5894], ["O", 0.1478, 0.007, 0.5198], ["O", 0.2528, 0.9808, 0.6576], ["O", 0.2881, 0.7641, 0.5231], ["Al", 0.7173, 0.185, 0.708], ["Al", 0.3113, 0.0042, 0.612], ["O", 0.8992, 0.6392, 0.8338], ["Al", 0.1168, 0.2528, 0.8846], ["O", 0.4899, 0.2274, 0.5811], ["Al", 0.5046, 0.0789, 0.9047], ["Sc", 0.4665, 0.6712, 0.6467], ["O", 0.4362, 0.3017, 0.7522], ["O", 0.2637, 0.8407, 0.7349], ["O", 0.3603, 0.8496, 0.8301], ["O", 0.7442, 0.2289, 0.7561], ["O", 0.1887, 0.1417, 0.8913], ["O", 0.1172, 0.4822, 0.6818], ["O", 0.9577, 0.8351, 0.8498], ["Sc", 0.059, 0.7124, 0.6395], ["O", 0.2917, 0.3179, 0.5936], ["O", 0.2548, 0.1057, 0.5859], ["Sc", 0.804, 0.5654, 0.5444], ["Sc", 0.1102, 0.7759, 0.925], ["O", 0.7908, 0.6743, 0.5984], ["Sc", 0.4095, 0.4337, 0.7835], ["O", 0.4827, 0.7892, 0.7584], ["Al", 0.363, 0.8335, 0.7753], ["Sc", 0.4999, 0.6648, 0.7264], ["O", 0.5867, 0.6976, 0.6056], ["Al", 0.4083, 0.9781, 0.8331], ["O", 0.1133, 0.5889, 0.4986], ["O", 0.9519, 0.6367, 0.6808], ["Sc", 0.2965, 0.9387, 0.5246], ["Sc", 0.5103, 0.3289, 0.8585], ["O", 0.6409, 0.3928, 0.8856], ["O", 0.2251, 0.554, 0.8835], ["O", 0.5019, 0.4618, 0.5849], ["Sc", 0.1845, 0.1017, 0.6827], ["O", 0.4008, 0.0667, 0.5325], ["Sc", 0.9083, 0.8885, 0.6522], ["O", 0.7948, 0.9926, 0.8187], ["O", 0.8674, 0.8972, 0.9941], ["O", 0.0224, 0.563, 0.6144], ["O", 0.288, 0.9015, 0.5799], ["O", 0.7872, 0.0325, 0.952], ["O", 0.7542, 0.597, 0.6754], ["O", 0.6461, 0.2377, 0.8313], ["O", 0.2158, 0.7952, 0.885], ["Al", 0.508, 0.6976, 0.9149], ["O", 0.8184, 0.2136, 0.5232], ["Sc", 0.3554, 0.2175, 0.5553], ["O", 0.915, 0.392, 0.9721], ["O", 0.0242, 0.1233, 0.6665], ["Sc", 0.6561, 0.0884, 0.8244], ["O", 0.0238, 0.2385, 0.8467], ["Al", 0.301, 0.4326, 0.8618], ["O", 0.3349, 0.1265, 0.7231], ["Sc", 0.2953, 0.2832, 0.7327], ["O", 0.143, 0.0394, 0.7331], ["O", 0.6521, 0.8032, 0.8178], ["O", 0.8722, 0.442, 0.7408], ["Sc", 0.1726, 0.5209, 0.7852], ["O", 0.066, 0.4229, 0.7649], ["O", 0.0144, 0.4045, 0.5411], ["Sc", 0.4256, 0.7452, 0.4975], ["O", 0.9567, 0.7948, 0.942], ["Sc", 0.4745, 0.4942, 0.9364], ["O", 0.208, 0.7352, 0.6472], ["O", 0.3198, 0.0818, 0.8245], ["Sc", 0.5729, 0.8923, 0.7821], ["Sc", 0.5291, 0.0739, 0.5717], ["Sc", 0.3417, 0.4723, 0.5928], ["Sc", 0.3398, 0.8687, 0.9118], ["Sc", 0.0608, 0.2829, 0.7892], ["O", 0.6495, 0.4087, 0.7368], ["O", 0.1933, 0.6725, 0.9577], ["Sc", 0.1113, 0.0566, 0.9307], ["O", 0.5881, 0.9303, 0.5801], ["O", 0.1088, 0.3499, 0.6199], ["O", 0.9525, 0.6161, 0.7616], ["O", 0.7135, 0.6371, 0.7584], ["Al", 0.8602, 0.4403, 0.9284], ["O", 0.0415, 0.1449, 0.5786], ["O", 0.0429, 0.662, 0.8953], ["O", 0.2079, 0.4862, 0.5647], ["Sc", 0.7066, 0.5597, 0.8857], ["O", 0.2327, 0.2511, 0.6781], ["O", 0.7341, 0.5154, 0.8279], ["O", 0.1991, 0.2238, 0.7739], ["O", 0.3747, 0.6951, 0.9014], ["O", 0.8499, 0.3544, 0.8884], ["O", 0.5372, 0.5589, 0.6788], ["Sc", 0.3165, 0.1988, 0.8604], ["O", 0.7363, 0.7068, 0.8732], ["Al", 0.9216, 0.241, 0.8822], ["O", 0.7839, 0.8808, 0.5616], ["Al", 0.8774, 0.9237, 0.9427], ["O", 0.8847, 0.0233, 0.6216], ["Al", 0.8499, 0.3145, 0.7551], ["O", 0.5335, 0.3613, 0.9556], ["O", 0.6979, 0.3703, 0.6437], ["O", 0.0351, 0.8553, 0.6795], ["O", 0.7009, 0.9225, 0.7537], ["O", 0.8063, 0.807, 0.6892], ["Al", 0.1944, 0.7354, 0.757], ["O", 0.2986, 0.5054, 0.8179], ["O", 0.7484, 0.7044, 0.5245], ["O", 0.8356, 0.139, 0.8825], ["O", 0.9195, 0.4278, 0.6587], ["O", 0.7731, 0.0653, 0.6972], ["O", 0.1948, 0.2226, 0.5279], ["Sc", 0.5258, 0.9077, 0.6381], ["Sc", 0.6954, 0.9344, 0.6971], ["O", 0.3676, 0.3299, 0.5072], ["Al", 0.2335, 0.3373, 0.6403], ["O", 0.8353, 0.4345, 0.5049], ["Sc", 0.6589, 0.8585, 0.8724], ["Sc", 0.2672, 0.0717, 0.7692], ["Al", 0.9608, 0.1377, 0.6185], ["O", 0.4164, 0.4366, 0.8886], ["O", 0.8525, 0.5648, 0.9105], ["O", 0.3718, 0.3258, 0.831], ["O", 0.884, 0.2532, 0.6107], ["O", 0.6042, 0.1169, 0.5157], ["Sc", 0.9223, 0.1238, 0.7114], ["O", 0.5699, 0.1105, 0.775], ["Sc", 0.0552, 0.9159, 0.7312], ["Al", 0.1486, 0.1104, 0.5539], ["O", 0.1041, 0.1267, 0.9795], ["Sc", 0.922, 0.4996, 0.802], ["Al", 0.6943, 0.1909, 0.5417]]}, "definitions": "The barrier for holes is the channel's valence edge less the insulator's, and that for electrons is the insulator's conduction edge less the channel's. By our own rule, the glass's valence edge passes over one filled level for every 20 anions, which in oxides usually puts it 0.2 to 0.7 eV under the highest, and with nitrogen can put it further. Its conduction edge passes over up to as many empty levels that are spread over fewer than ten atoms.", "notes_on_the_results": {"caveats": ["The channel has next to no gap in this calculation, and any that the real one has would lower the barrier for electrons."]}, "run_times": ["r²SCAN and HSE06 on the channel's crystal in our DFT code (8 atoms): 59 s on 16 vCPUs (AMD EPYC).", "melt, quench and vibrations of the glass with PET-MAD, 6 runs (110 atoms): 3,512 to 3,776 s each on 4 vCPUs (AMD EPYC).", "r²SCAN relaxation of the glass in our DFT code, 6 runs (110 atoms): 151 to 468 s each on 16 vCPUs (AMD EPYC).", "levels of the glass in our DFT code, once with HSE06 and twice with dielectric-dependent PBE0, 6 runs (110 atoms): 297 to 659 s each on 16 vCPUs (AMD EPYC, Intel Xeon).", "melt and quench of the insulator on the channel with PET-MAD, 10 runs (300 atoms): 729 to 1,687 s each on 16 vCPUs (AMD EPYC, Intel Xeon).", "r²SCAN relaxation of the stack in our DFT code, 10 runs (300 atoms): 378 to 933 s each on 16 vCPUs (AMD EPYC, Intel Xeon)."]}